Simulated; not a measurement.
{"formula": "RbTlGeO2S", "space_group": "P-1", "property": "refractive index and optical absorption", "method": {"name": "r²SCAN by independent particles, moved to HSE06's gap, without excitons, local fields, phonons or spin–orbit coupling", "program": "dft", "known_error": "In our tests on 54 crystals with direct gaps over 1.2 eV, it missed the refractive index measured below the gap by 3% on average, while Abbe numbers were about a quarter too high, and absorption near the edge was often only half the measured."}, "notes": ["If p, d or f levels of Tl form a band edge, spin–orbit coupling mixes them, which can brighten a weak or forbidden transition, though not one that parity forbids, and can shrink the spread between polarisations.", "The onsets share the error of HSE06's gap. In our tests on 56 compounds of Tl, Pb or Bi, HSE06 without spin–orbit coupling missed the measured gap by 0.5 eV on average, and was usually too wide.", "Coordinates of k are in the reciprocal axes of the conventional cell.", "The remaining notes are on the crystal's structure and ground state.", "The gap in r²SCAN is typically 20 to 30% too narrow, by our tests.", "With spin–orbit coupling a gap in r²SCAN is usually too narrow, so it needn't be nearer the real one than the gap without."], "caution": "Some of these results are doubtful; see the notes after them.", "structure": {"cell": {"a": 6.464, "b": 6.86, "c": 7.593, "alpha": 85.12, "beta": 68.82, "gamma": 62.77}, "sites": [["Rb", "2i", 0.1341, 0.1395, 0.1124], ["Tl", "2i", 0.3087, 0.2607, 0.5921], ["Ge", "2i", 0.4263, 0.4573, 0.1786], ["O", "2i", 0.2979, 0.5235, 0.9885], ["O", "2i", 0.5051, 0.8093, 0.7683], ["S", "2i", 0.2065, 0.7085, 0.4148]], "relaxed_in": "r²SCAN", "starting_structure": "a calculated one from the Open Quantum Materials Database"}, "values": {"refractive_index_at_long_wavelengths": 2.04, "electronic_permittivity": 4.15, "refractive_index_at_589_nm": 2.13, "refractive_index_at_589_nm_by_polarisation": {"nearly perpendicular to the ab plane": 2.07, "at 41° from b": 2.15, "at 15° from a": 2.18}, "birefringence_at_long_wavelengths": 0.067, "birefringence_at_589_nm": 0.111, "abbe_number": 14, "onset_of_direct_absorption_at_1_per_μm_eV": 3.27, "onset_above_band_gap_eV": 0.13, "onset_of_direct_absorption_at_10_per_μm_eV": 3.95, "direct_absorption_at_589_nm_per_μm": 0, "efficiency_of_an_ideal_solar_cell_0.5_μm_thick_by_direct_absorption_percent": 2.4}, "ground_state": {"method": "r²SCAN", "program": "dft", "energy_above_hull_meV_per_atom": 80, "magnetic_order": "none"}, "notes_on_the_results": {"notes": ["Every transition is moved up by 0.46 eV, which makes the least direct gap 3.23 eV, as in HSE06. The band gap in HSE06 is 3.14 eV, and without phonons nothing is absorbed between the two.", "The transition across r²SCAN's least direct gap, at a point near k = (0.55, 0.27, 0.24), is weak: its Kane energy 2|p|²/m is 0.21 eV, as a mean over polarisations. The first transition at that point whose mean Kane energy is 1 eV or more lies 1.03 eV higher.", "Some polarisation reaches 1 per μm at 3.24 eV, and at 3.88 eV all of them do, a spread of 0.64 eV. The first polarisation lies at 48° from a and the last nearly perpendicular to the ab plane, 82° apart.", "Up to 10 eV, the mean ε₂, smoothed by 0.1 eV, has peaks of 4.5 at 5.1 eV and 4.5 at 6.7 eV.", "Sunlight (AM1.5G) offers 1.2 mA/cm² above the band gap of 3.14 eV, of which a film 500 nm thick on a mirror, with no reflection at its front, absorbs 0.9 by direct transitions. With only the radiative loss of a perfect absorber with that gap, a film's efficiency would be 2.4%.", "Spin–orbit coupling, which is left out, narrows the least direct gap by 0.20 eV, and may move the onsets by as much."]}, "run_times": {"this_property": ["HSE06 single point with band energies (12 atoms, 48 k-points, bands at 6 k-points): 13 s on 16 vCPUs (AMD EPYC).", "r²SCAN single point with independent-particle optics (12 atoms, 80 k-points, 106 bands, k·p interpolation between the k-points): 43 s on 4 vCPUs (AMD EPYC).", "r²SCAN single point with independent-particle optics (12 atoms, 80 k-points, 1 k-point for the optics, 24 empty bands): 17 s on 4 vCPUs (AMD EPYC).", "Together these used 7.5 vCPU-minutes."]}}